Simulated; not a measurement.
{"step": "NH3* + F* → NH2* + HF*", "covered_by": "O*, 14 in the cell, or 13.8 a nm²", "face": "Ru(0001)", "about": "Part of a network of reactions for the thermal atomic layer deposition of Ru on itself. The slab was cut from the crystal at rev-vdW-DF2's lattice (a = 2.711, c = 4.276 Å), and is 6.4 Å thick, with its lowest 50% of atoms held. In rev-vdW-DF2's tests of this slab with Cl, CO and an adatom, a finer k-mesh than the energies' moved an energy of adsorption by up to 0.01 eV (0.5%), a wider cell (where the site was the same) by 0.01 eV (0.6%), and more held layers by 0.07 eV (3.3%), where the percentages are of those energies' mean size.", "method": "Plane-wave PAW DFT in our DFT code. rev-vdW-DF2 made the structures and vibrations, from starts that learned potentials proposed, and r²SCAN+rVV10, optB88-vdW and RPBE are single points on those structures. optB88-vdW is close kin to rev-vdW-DF2, so their agreement shows little. RPBE has no dispersion, so it binds large fragments too weakly, to the slab and to each other. A star marks what is adsorbed. Energies are electronic, with no zero-point energy unless they say so. PET-MAD ran with D3 dispersion. The slab is Ru64, with its lowest 32 atoms held, in a cell of 1.02 nm² by 22.5 Å, with a dipole correction. Its k-mesh is 2×2 shifted for structures and 3×3 shifted for energies, which are extrapolated from a Gaussian smearing of 0.2 eV. Each energy had a search for lower electronic states. rev-vdW-DF2's also tested for a magnet, and the other methods have spin only where it found one. In a bond or a structure the slab's atoms are marked (s) and the layer's (l), and z is from the slab's highest atom under the layer alone. Atoms count as bonded within 1.22 times the sum of their covalent radii plus 0.1 Å, and hollows of different stacking aren't told apart. Wavenumbers are with the slab held still, so by the reduced mass the stretch of a bond to one of its atoms is too low, by up to about half where that atom is much the lighter. The layer is held still too, so the stretch of a heavy atom's bond to one of its light atoms can be several times too low. The layer's copies are spectators, and whatever the equation names is added to them. Every structure has that same count, which stay whole on the slab but are arranged anew, and its energy is taken against the layer alone, as its own search arranged it, which needn't be the lowest way. What is added can squeeze the spectators into the rest of a small cell, which can cost more than on a wide face at this coverage. Only a metal atom that is added, bare or in a complex, may bond to spectators, and not if one of its ligands is their like. Any other bond to one counts as another species, and so as another step. Whether such a layer would form, or last at a process's temperature, isn't tested here. Each reactant and product is at its lowest found, in a cell of its own with the whole layer.", "the_layer_alone_in_rev-vdW-DF2": {"copies_by_their_bonds": {"O to 3 Ru": 14}}, "search": "The learned potential PET-MAD began 18 scans and 40 guesses with the bonds half made, tried tops in 64 further arrangements of the spectators, and refined the lowest. DFT tried 3 of its lowest paths, and a lower one may exist. Moves between sites, of the spectators too, are taken to be faster than the step.", "known_errors": ["Against 15 barriers of small molecules on Ru, Rh, Ir and NiAl, derived from measurements (three are those of functionals that match molecular beams, one of them RPBE), the mean absolute error was 0.41 eV (46% of the mean size) in rev-vdW-DF2, 0.50 (55%) in r²SCAN+rVV10, 0.35 (39%) in optB88-vdW and 0.16 (18%) in RPBE. On average rev-vdW-DF2 put the 7 from the gas 0.56 eV (77%) too low, the 5 splittings on the surface 0.29 eV (31%) too low and the 3 recombinations 0.28 eV (22%) too high. In rev-vdW-DF2, 29 differences between them of over 0.2 eV (0.87 on average) were 58% off, and 86% had the right sign. So rev-vdW-DF2 missed our pass mark (0.2 eV and 25%, with differences under 50% off and 85% right in sign). RPBE met it. Trends between faces are barely tested. No measured case had a halogen, a precursor or a large ligand, or was on Mo or a silicide.", "That check is of clean faces. Among spectators only two values were checked, water's binding among O on Ru and CO's barrier to burning among O on Rh (with 0.44 of a layer, against the measured 0.5), and the mean absolute error was 0.18 eV (20% of the mean size) in rev-vdW-DF2, 0.33 (37%) in r²SCAN+rVV10, 0.18 (21%) in optB88-vdW and 0.27 (30%) in RPBE. These are too few for a pass.", "A lower arrangement may exist. A fragment that is no step's reactant has seldom had such a start.", "Of 161 random states and tops on covered faces, a search twice as long from another seed found one lower by over 0.1 eV for 29 (18%), by 1.12 eV at most, and only a higher one for 25. It found one for 1 of the 2 that had none.", "In 14 random cases with no spin in the narrower cells, VASP's r²SCAN+rVV10 gave the saddles' heights over their two ends within 0.008 eV of this program's on average (1.0% of their mean size), and 0.04 eV at worst."], "outcome": "The top is a saddle that was converged on DFT's forces, with a negative curvature along its mode. DFT relaxations from its two sides gave the structures before and after it. Those could stop at 0.05 eV/Å, so either may be a shelf and no true minimum.", "top_above_the_reactants_eV": {"covered": {"rev-vdW-DF2": 0.45, "r²SCAN+rVV10": 0.62, "optB88-vdW": 0.48, "RPBE": 0.34, "range": "0.28 eV, 59% of their mean size (0.17 eV without RPBE)"}, "clean": {"rev-vdW-DF2": 0.82, "r²SCAN+rVV10": 0.87, "optB88-vdW": 0.85, "RPBE": 0.83}}, "top_above_the_products_eV": {"covered": {"rev-vdW-DF2": 0.74, "r²SCAN+rVV10": 0.77, "optB88-vdW": 0.71, "RPBE": 0.85, "range": "0.14 eV, 18% of their mean size (0.06 eV without RPBE)"}, "clean": {"rev-vdW-DF2": 0.21, "r²SCAN+rVV10": 0.16, "optB88-vdW": 0.19, "RPBE": 0.27}}, "reaction_energy_eV": {"covered": {"rev-vdW-DF2": -0.29, "r²SCAN+rVV10": -0.15, "optB88-vdW": -0.23, "RPBE": -0.51, "range": "0.36 eV, 122% of their mean size (0.14 eV without RPBE)", "signs": "agree"}, "clean": {"rev-vdW-DF2": 0.61, "r²SCAN+rVV10": 0.71, "optB88-vdW": 0.66, "RPBE": 0.56}}, "rise_of_the_top_from_the_clean_face_eV": {"rev-vdW-DF2": 1.68, "r²SCAN+rVV10": 1.7, "optB88-vdW": 1.64, "RPBE": 1.94, "range": "0.30 eV, 17% of their mean size (0.06 eV without RPBE)", "signs": "agree"}, "rates": {"about": "By transition-state theory, at kT/h over the highest in free energy of the top and the two sides, with no tunnelling, diffusion or count of equivalent paths. Where two fragments meet, a constant is per site, and is to be multiplied by both coverages. The adsorbate's atoms vibrate harmonically on a rigid slab, with imaginary modes and those under 50 cm⁻¹ raised to that, which understates the entropy of what is loosely bound. They leave out the layer's own vibrations and the entropy of its arrangements.", "°C": [200, 300, 400], "forward": {"rev-vdW-DF2_zero_point_change_to_the_top_eV": -0.14, "rev-vdW-DF2_prefactor_over_the_top_at_300_°C_per_s": "1.8e+12", "log10_rate_constant_per_s": {"rev-vdW-DF2": [8.9, 9.5, 9.9], "r²SCAN+rVV10": [7.1, 8.0, 8.7], "optB88-vdW": [8.6, 9.2, 9.7], "RPBE": [10.1, 10.5, 10.8], "range": [3.0, 2.5, 2.1], "range_without_RPBE": [1.8, 1.5, 1.2]}}, "backward": {"rev-vdW-DF2_zero_point_change_to_the_top_eV": -0.08, "rev-vdW-DF2_prefactor_over_the_top_at_300_°C_per_s": "5.9e+11", "log10_rate_constant_per_s": {"rev-vdW-DF2": [4.8, 6.0, 6.8], "r²SCAN+rVV10": [4.5, 5.8, 6.6], "optB88-vdW": [5.1, 6.2, 7.0], "RPBE": [3.6, 5.0, 6.0], "range": [1.5, 1.2, 1.0], "range_without_RPBE": [0.6, 0.4, 0.4]}}}, "in_rev-vdW-DF2": {"apart": {"NH3*": "N to 1 Ru", "F*": "F to 1 Ru", "HF*": "it lies clear of the slab", "NH2*": "N to 2 Ru"}, "along_the_path": {"before": {"eV_against_the_top_on_the_structures_mesh": -0.44, "parting_N1–H4_Å": 1.04, "forming_H4–F5_Å": 1.69, "bonded": "N to 1 Ru; F to 1 Ru"}, "top": {"eV_against_the_top_on_the_structures_mesh": 0.0, "parting_N1–H4_Å": 1.3, "forming_H4–F5_Å": 1.12, "bonded": "N to 1 Ru"}, "after": {"eV_against_the_top_on_the_structures_mesh": -0.12, "parting_N1–H4_Å": 1.61, "forming_H4–F5_Å": 0.98, "bonded": "N to 1 Ru"}}, "at_the_top": {"bonds_to_the_slab_Å": {"N1–Ru(s)": [2.13]}, "own_bonds_Å": {"N1–H2": 1.02, "N1–H3": 1.02, "N1–H4": 1.3, "H4–F5": 1.12}, "bader_charge_e": -0.34, "bader_charges_e": {"N1": -1.02, "H2": 0.39, "H3": 0.39, "H4": 0.61, "F5": -0.7}, "work_function_eV": {"the_layer_alone": 6.62, "with_it": 6.55}, "wavenumbers_cm-1": "258i 104 132 297 361 408 491 810 861 866 1343 1385 1503 3360 3456", "to_the_nearest_spectators_Å": ["H3–O(l) 2.18", "N1–O(l) 2.42", "F5–O(l) 2.50"], "structure_Å": "N1 0.00 0.00 2.12; H2 0.93 -0.03 2.56; H3 -0.49 -0.87 2.35; H4 -0.67 1.05 2.46; F5 -1.25 2.01 2.51; Ru(s) 0.26 0.54 0.08; O(l) -2.32 -0.88 1.16; O(l) 1.66 1.45 1.12; O(l) -2.39 3.79 1.17"}}, "run_times": ["a search for a fragment's layers with the learned potential PET-MAD (82 atoms): 707 s on 16 vCPUs (AMD EPYC).", "anneals by molecular dynamics, and relaxations with a learned potential, and not DFT (78 atoms): 85 s on one shared H100.", "relaxations with a learned potential, and not DFT (78 atoms): 1 s on one shared H100.", "rev-vdW-DF2 relaxation of a slab in our DFT code, 4 runs (78 atoms): 42 to 119 s each on 16 vCPUs (AMD EPYC, Intel Xeon).", "rev-vdW-DF2 single point on a slab in our DFT code, with a search for lower electronic states, 3 runs (78 to 83 atoms): 23 to 300 s each on 16 vCPUs (AMD EPYC).", "a search for a fragment's poses with the learned potential PET-MAD (68 atoms): 71 s on 16 vCPUs (AMD EPYC).", "a search for a step's saddles with the learned potential PET-MAD, 2 runs (69 to 83 atoms): 1,000 to 1,265 s each on 16 vCPUs (AMD EPYC, Intel Xeon).", "a search for a fragment's poses among spectators with the learned potential PET-MAD (82 atoms): 213 s on 16 vCPUs (Intel Xeon).", "rev-vdW-DF2 search for a saddle and its ends in our DFT code, with the learned potential PET-MAD choosing the steps (83 atoms): 654 s on 16 vCPUs (AMD EPYC).", "r²SCAN+rVV10 single point on a slab in our DFT code, with a search for lower electronic states, 2 runs (78 to 83 atoms): 111 to 339 s each on 16 vCPUs (AMD EPYC, Intel Xeon).", "optB88-vdW single point on a slab in our DFT code, with a search for lower electronic states, 2 runs (78 to 83 atoms): 42 to 47 s each on 16 vCPUs (AMD EPYC).", "RPBE single point on a slab in our DFT code, with a search for lower electronic states, 2 runs (78 to 83 atoms): 42 to 89 s each on 16 vCPUs (AMD EPYC, Intel Xeon).", "rev-vdW-DF2 force constants of an adsorbate by finite differences in our DFT code (83 atoms): 615 s on 16 vCPUs (AMD EPYC)."]}